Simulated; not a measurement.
{"material": "amorphous Zr₆₉Si₂₆Hf₅ oxide", "nominal_atomic_percent": {"Hf": 1.67, "O": 66.67, "Si": 8.67, "Zr": 23.0}, "how_its_cells_were_made": "The learned potential PET-MAD-S 1.6 cooled 6 melts of about 100 atoms (starting temperature 3600 to 4300 K) at 79 to 95 K/ps, with its pressure corrected to DFT's, to 45% of their starting temperature, and then to 300 K in a few ps. VASP, in r²SCAN+rVV10 without spin, then relaxed each glass's atoms and volume at 0 K. Springs kept the hot anions from pairing. So fast a quench leaves more disorder than a real glass has, and the composition may really crystallise or unmix.", "cell": "Number 4 of 6. One cell's values scatter about the glass's.", "atoms_in_the_cell": {"Hf": 2, "O": 68, "Si": 9, "Zr": 23}, "structure": {"method": "A learned potential's quench, last relaxed in r²SCAN+rVV10 by our DFT code.", "cubic_cell_side_angstrom": 11.022, "positions_angstrom": {"Hf": [[4.53, 2.53, 9.99], [9.85, 5.18, 9.77]], "O": [[8.82, 7.81, 7.13], [0.26, 4.56, 8.3], [1.64, 10.51, 2.89], [7.54, 7.89, 1.1], [1.16, 6.07, 10.36], [8.63, 3.93, 0.45], [6.39, 7.08, 7.62], [3.51, 7.82, 6.18], [6.84, 2.52, 5.81], [0.81, 9.16, 9.98], [1.02, 10.64, 7.94], [10.54, 5.38, 4.91], [8.14, 10.45, 2.33], [3.11, 1.65, 3.25], [2.98, 4.23, 2.43], [0.83, 8.28, 5.73], [9.95, 1.36, 8.82], [1.94, 5.45, 6.46], [5.42, 10.98, 2.06], [3.78, 10.43, 5.25], [10.44, 9.9, 3.83], [1.66, 7.42, 7.82], [1.28, 3.3, 4.58], [0.94, 0.71, 10.52], [2.7, 3.71, 9.42], [1.14, 0.57, 5.52], [6.9, 1.13, 8.11], [10.13, 7.19, 9.18], [7.93, 5.59, 5.44], [2.89, 1.29, 8.95], [3.42, 8.42, 10.11], [3.48, 8.74, 3.59], [10.06, 9.96, 6.49], [9.73, 6.32, 0.54], [0.04, 4.78, 2.2], [2.12, 7.82, 1.4], [5.9, 7.44, 10.08], [1.22, 2.34, 1.81], [8.68, 4.2, 3.29], [7.65, 10.99, 10.3], [3.18, 10.14, 0.84], [3.5, 9.88, 7.99], [5.12, 4.44, 10.37], [5.72, 8.49, 5.17], [8.82, 0.51, 5.25], [2.01, 6.75, 4.35], [9.3, 1.38, 0.49], [5.0, 0.35, 9.84], [10.09, 1.87, 3.24], [9.96, 9.25, 0.71], [8.33, 8.86, 4.66], [9.38, 9.59, 8.97], [1.12, 2.27, 7.29], [9.83, 2.73, 6.01], [7.88, 6.05, 9.77], [4.81, 8.09, 1.35], [4.53, 1.5, 6.76], [6.5, 2.24, 10.8], [10.89, 3.48, 10.6], [7.24, 2.07, 2.8], [5.64, 3.37, 8.12], [8.64, 6.67, 3.23], [10.91, 7.73, 2.48], [8.51, 3.91, 8.77], [6.38, 9.48, 8.52], [3.64, 2.21, 0.7], [6.18, 5.83, 1.29], [4.14, 6.16, 8.48]], "Si": [[5.97, 2.13, 7.09], [9.36, 10.03, 5.03], [9.05, 5.47, 4.27], [6.42, 10.96, 9.2], [1.97, 7.09, 6.1], [6.06, 7.33, 0.69], [3.4, 8.52, 0.72], [4.17, 8.84, 5.07], [2.83, 2.7, 1.98]], "Zr": [[10.25, 3.06, 1.54], [7.34, 7.45, 5.84], [2.49, 10.46, 9.81], [8.28, 2.35, 9.9], [8.97, 8.72, 2.43], [1.2, 8.62, 3.61], [2.16, 5.56, 8.76], [6.06, 5.25, 8.98], [1.09, 2.44, 9.35], [0.35, 3.98, 6.31], [0.3, 7.61, 0.33], [4.61, 8.16, 8.41], [1.46, 4.99, 3.48], [11.01, 8.69, 7.88], [0.91, 1.24, 3.67], [10.12, 10.75, 10.42], [8.27, 2.32, 4.42], [10.48, 0.93, 6.89], [7.06, 0.75, 1.37], [8.05, 7.95, 8.97], [2.81, 0.47, 6.88], [3.72, 10.75, 2.89], [8.12, 5.58, 1.49]]}}, "density": {"method": "The volume that VASP's r²SCAN+rVV10 gave after the learned potential's quench.", "known_error": "It was 4% from the measured density (root mean square) in 45 oxide glasses and dense films.", "g_per_cm3": 4.71}, "thermal_conductivity": {"method": "Calculated by the harmonic theory of Allen and Feldman, in r²SCAN+rVV10 without spin, by our plane-wave PAW DFT code. That relaxed the cell's atoms again at its volume, to 0.003 eV/Å, and found its force constants by perturbation theory, at 500 eV and Γ. They were interpolated to 4×4×4 wavevectors, with the long-ranged forces of the Born charges. A mode's diffusivity sums its couplings to the others by the heat flux, and we gave that sum's delta function a Gaussian's standard deviation of 1.2 meV, which is four spacings of the lower half of the modes. The modes have Bose–Einstein statistics, and the structure is frozen at every temperature. Anharmonicity, the long free paths of sound waves, any electrons' heat and a film's interfaces are left out.", "known_error": "It usually reads low, and it failed its check on films. For about 55 bulk oxide glasses at room temperature, it gave a median 0.8 of the measured value, and 0.65 to 1.1 for eight in ten. About a quarter of those were measured as diffusivities, which we multiplied by our own heat capacities. For 19 oxide and nitride films the median was 0.8 too, but that range was 0.5 to 1.6, and it predicted the changes between one laboratory's films no better than assuming none. In–Zn and In–Ga–Zn oxides read 0.45 to 0.75, and no oxide of Hf or Zr could be checked. Other temperatures are nearly unchecked, and the cold values can be much lower still, as Si₃N₄'s was at 100 K.", "at_300_k_w_per_m_k": 0.805, "along_x_y_and_z_at_300_k_w_per_m_k": [0.84, 0.831, 0.743], "by_temperature_w_per_m_k": {"100 K": 0.394, "150 K": 0.553, "200 K": 0.666, "250 K": 0.747, "300 K": 0.805, "400 K": 0.879, "500 K": 0.921, "600 K": 0.947}}, "dielectric_response": {"method": "Perturbation theory in r²SCAN+rVV10 by our DFT code, on a shifted 2×2×2 mesh, with the ions' part from the harmonic modes at Γ. One soft mode can dominate that part in a cell.", "known_error": "These weren't themselves checked against measurements. In 356 oxide cells both constants were a median 2% above those of a method in VASP, whose static constant erred by about 25% against measured oxides. That one was 1.6 to 1.8 times too high for five of nine films with much La or Zr, and only 0.4 to 0.6 of the four highest measured constants, those of Nb₂O₅, SrTa₂O₆, LaLuO₃ and a bismuth borate.", "electronic_dielectric_constant": 3.84, "static_dielectric_constant": 16.5, "mean_born_charges_e": {"Hf": 5.11, "O": -2.28, "Si": 3.46, "Zr": 4.95}}, "run_times": ["r²SCAN+rVV10 relaxation, perturbation theory with a field and Allen–Feldman sums in our DFT code (102 atoms): 623 s on 16 vCPUs (AMD EPYC)."]}